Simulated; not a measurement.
{"guest": "As", "face": "Co(0001)", "about": "As in place of Co, from the face inwards. That bears on whether it gathers at the face of a growing film of Co, or is buried in it.", "method": "Plane-wave PAW DFT in VASP 6.6.1, with its usual datasets at 450 eV. rev-vdW-DF2 made the structures, from the proposals of the learned potential PET-MAD. RPBE, BEEF-vdW and r²SCAN+rVV10 are single points on those, with all lengths scaled to each one's own lattice. The face is an ideal one, in a small cell with no other defect, and energies are electronic unless they say otherwise. The slab is Co54, 10.0 Å thick with its lowest 18 atoms held, in a cell of 0.48 nm² by 23.5 Å. Its k-mesh is 3×3 for structures and 5×5 for energies, which are extrapolated from a Gaussian smearing of 0.2 eV, and have a dipole correction. The slab is a ferromagnet in every run, and rev-vdW-DF2's nonlocal term has its form for spin. Against rev-vdW-DF2's, lengths are +1.7% in RPBE, +1.2% in BEEF-vdW, -0.2% in r²SCAN+rVV10. The guest is counted from AsH3 less 3/2 H2, in the gas, and the atom that it replaces from ferromagnetic solid Co.", "search": "One Co atom was replaced in each of 3 of its planes. At each site, PET-MAD relaxed 32 starts up to 1.5 Å off the site, and DFT the lowest one or two that stayed within 2.4 Å of it and left the other atoms on theirs. Any structure in which whole planes of the film had slid was set aside, even if lower, since these values are for the unfaulted film. The guest may be lower between the atoms, on top of the face, or where a neighbour has filled the site, none of which is sought here, and nor is any barrier.", "known_errors": ["Our check against measurements, mostly quoted ones, had only lone atoms in pure metals, with no halogen and only two on a lattice site. It added the interstitials' zero-point energies. For the deepest H's energy against the enthalpy of solution in the bulk, in 14 cases (H), rev-vdW-DF2 was off by a mean 0.11 eV (24% of their mean size), and by 21% in the changes between them, which met our mark. The first figure is 42% in RPBE, 52% in BEEF-vdW and 23% in r²SCAN+rVV10. For the face's state against the deepest, beside the enthalpy of segregation, in 15 cases (C, S, Si and H), rev-vdW-DF2 was off by a mean 0.29 eV (23% of their mean size), and by 56% in the changes between them, which missed our mark. The first figure is 25% in RPBE, 25% in BEEF-vdW and 30% in r²SCAN+rVV10. Those on a lattice site were off by 0.70 eV (50%) and 0.75 eV (79%), against measurements that we had marked beforehand as weak.", "In random samples, the differences between a case's states and tops moved by a mean 0.01 eV (1% of their mean size) and at most 0.10 eV, in 174 cases, with two more k-points each way in rev-vdW-DF2. Lone atoms' formation energies then moved by a mean 0.01 eV (1% of their mean size) and at most 0.14 eV, in 171 cases. The Bader charges' grid wasn't tested.", "Our DFT code, a second code with its own datasets, differed on the energies between states and tops by a mean 0.02 eV (1% of their mean size) and at most 0.14 eV, in 122 cases, and in r²SCAN+rVV10 by a mean 0.02 eV (1% of their mean size) and at most 0.15 eV, in 122 cases. It didn't repeat the formation energies.", "On lattice sites, a larger slab moved those differences in rev-vdW-DF2 by a mean 0.11 eV (13% of their mean size) and at most 0.53 eV, in 18 cases, and the formation energies by a mean 0.09 eV (5% of their mean size) and at most 0.59 eV, in 20 cases.", "Between the atoms, a larger slab moved those differences in rev-vdW-DF2 by a mean 0.08 eV (4% of their mean size) and at most 0.37 eV, in 9 cases, and the formation energies by a mean 0.05 eV (4% of their mean size) and at most 0.20 eV, in 9 cases.", "With three times the starts, on the same potential, 1 of 119 states and 1 of 15 tops were new or over 0.05 eV lower."], "sites": [{"site_under_the_outermost_atoms_Å": 0.0, "the_guest_lies": "in the site", "formation_energy_eV": {"rev-vdW-DF2": -2.25, "RPBE": -1.67, "BEEF-vdW": -2.0, "r²SCAN+rVV10": -2.16, "range": "0.58 eV, 29% of their mean size", "signs": "agree"}, "energy_over_that_at_4.0_Å_eV": {"rev-vdW-DF2": -1.46, "RPBE": -1.39, "BEEF-vdW": -1.38, "r²SCAN+rVV10": -1.63, "range": "0.25 eV, 17% of their mean size", "signs": "agree"}, "in_rev-vdW-DF2": {"move_off_the_site_Å": 0.26, "height_over_the_clean_face's_outermost_atoms_Å": 0.26, "nearest_neighbours_Å": {"Co": [2.52, 2.53, 2.53, 2.53, 2.53, 2.53, 2.64, 2.64, 2.64]}, "bader_charge_e": -0.34, "largest_move_of_a_film_atom_Å": 0.04, "change_of_the_cell's_moment_μB": -2.2, "it_and_its_neighbours_Å": "As 0.00 0.00 0.26; Co -2.51 0.00 0.01; Co -1.26 -2.18 0.01; Co -1.26 2.18 0.01; Co 1.26 2.18 0.01; Co 1.26 -2.18 0.01; Co 2.51 0.00 0.01; Co 0.00 -1.42 -1.96; Co -1.23 0.71 -1.96; Co 1.23 0.71 -1.96"}}, {"site_under_the_outermost_atoms_Å": 1.9, "the_guest_lies": "in the site", "formation_energy_eV": {"rev-vdW-DF2": -0.56, "RPBE": -0.04, "BEEF-vdW": -0.38, "r²SCAN+rVV10": -0.24, "range": "0.52 eV, 170% of their mean size", "signs": "agree"}, "energy_over_that_at_4.0_Å_eV": {"rev-vdW-DF2": 0.24, "RPBE": 0.24, "BEEF-vdW": 0.24, "r²SCAN+rVV10": 0.28, "range": "0.04 eV, 16% of their mean size", "signs": "agree"}, "in_rev-vdW-DF2": {"move_off_the_site_Å": 0.02, "height_over_the_clean_face's_outermost_atoms_Å": -1.96, "nearest_neighbours_Å": {"Co": [2.49, 2.49, 2.49, 2.49, 2.49, 2.49, 2.51, 2.51, 2.51, 2.51, 2.51, 2.51]}, "bader_charge_e": -0.2, "largest_move_of_a_film_atom_Å": 0.07, "change_of_the_cell's_moment_μB": -2.8, "it_and_its_neighbours_Å": "As 0.00 0.00 -1.96; Co 0.00 1.45 0.06; Co 1.26 -0.73 0.06; Co -1.26 -0.73 0.06; Co -1.25 -0.72 -3.99; Co 1.25 -0.72 -3.99; Co 0.00 1.45 -3.99; Co -2.51 0.00 -1.92; Co 2.51 0.00 -1.92; Co 1.25 -2.18 -1.92; Co -1.25 -2.18 -1.92; Co -1.26 2.18 -1.92; Co 1.26 2.18 -1.92"}}, {"site_under_the_outermost_atoms_Å": 4.0, "the_guest_lies": "in the site", "formation_energy_eV": {"rev-vdW-DF2": -0.79, "RPBE": -0.28, "BEEF-vdW": -0.62, "r²SCAN+rVV10": -0.52, "range": "0.51 eV, 92% of their mean size", "signs": "agree"}, "in_rev-vdW-DF2": {"move_off_the_site_Å": 0.01, "height_over_the_clean_face's_outermost_atoms_Å": -3.96, "nearest_neighbours_Å": {"Co": [2.49, 2.49, 2.49, 2.51, 2.51, 2.51, 2.51, 2.51, 2.51, 2.53, 2.53, 2.53]}, "bader_charge_e": -0.24, "largest_move_of_a_film_atom_Å": 0.07, "change_of_the_cell's_moment_μB": -2.7, "it_and_its_neighbours_Å": "As 0.00 0.00 -3.96; Co -1.25 0.72 -5.98; Co 0.00 -1.45 -5.98; Co 1.25 0.72 -5.98; Co -2.51 0.00 -3.95; Co -1.25 2.18 -3.95; Co -1.26 -2.17 -3.95; Co 1.26 -2.17 -3.95; Co 1.25 2.18 -3.95; Co 2.51 0.00 -3.95; Co -1.25 0.72 -1.88; Co 0.00 -1.44 -1.88; Co 1.25 0.72 -1.88"}}], "run_times": ["rev-vdW-DF2 single points on a crystal at several volumes in VASP (2 atoms): 432 s on 16 vCPUs (AMD EPYC).", "RPBE single points on a crystal at several volumes in VASP (2 atoms): 76 s on 16 vCPUs (AMD EPYC).", "BEEF-vdW single points on a crystal at several volumes in VASP (2 atoms): 399 s on 16 vCPUs (AMD EPYC).", "r²SCAN+rVV10 single points on a crystal at several volumes in VASP (2 atoms): 214 s on 16 vCPUs (AMD EPYC).", "a search with the learned potential PET-MAD, 5 runs (54 atoms): 45 to 74 s each on 16 vCPUs (AMD EPYC).", "rev-vdW-DF2 relaxation of a slab in VASP, with the learned potential PET-MAD choosing the steps, 5 runs (54 atoms): 1,982 to 2,929 s each on 16 vCPUs (AMD EPYC, Intel Xeon).", "rev-vdW-DF2 single point on a slab in VASP, with Bader's charges by critic2, 4 runs (54 atoms): 1,948 to 3,157 s each on 16 vCPUs (AMD EPYC).", "RPBE, BEEF-vdW and r²SCAN+rVV10 single points on a slab in VASP, 4 runs (54 atoms): 6,927 to 8,648 s each on 16 vCPUs (AMD EPYC, Intel Xeon).", "rev-vdW-DF2 relaxation of a molecule, and its single points in four functionals, in VASP, 2 runs (2 to 4 atoms): 132 to 254 s each on 16 vCPUs (AMD EPYC)."]}